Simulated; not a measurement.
{"formula": "PdGaAl4", "space_group": "I4_1/amd", "property": "electric field gradients and quadrupole couplings", "method": {"name": "r²SCAN", "program": "our DFT code", "known_error": "In our tests on 74 crystals, 83 quadrupole couplings of various elements lay typically 10% from the measured ones, and within 25% four times in five, though small ones can be far off."}, "notes": ["The gradients are for atoms at rest. Vzz is the tensor's principal value of largest size. A coupling is the size of eQVzz/h, for the isotope's tabulated quadrupole moment Q (Stone, IAEA, INDC(NDS)-0833, 2021).", "The gradient at Pd is what is left of large parts that cancel. In our repeats of gradients over 0.3 × 10²¹ V/m² that passed our other checks, our DFT code's and VASP's sizes differed by over a quarter at 3 of 36 sites of Pd and 12 of 55 of Pt."], "caution": "Some of these results are doubtful; see the notes after them.", "structure": {"origin_choice": 2, "cell": {"a": 5.943, "c": 11.927}, "sites": [["Pd", "4a", 0, 0.75, 0.125], ["Ga", "4b", 0, 0.25, 0.375], ["Al", "16f", 0.2386, 0, 0]], "relaxed_in": "r²SCAN", "starting_structure": "a calculated one from the Alexandria database"}, "values": {"sites": {"Pd": {"Vzz_1e21_V_per_m2": -0.5, "asymmetry": 0.0, "isotope": "105Pd", "quadrupole_coupling_size_MHz": 8.04, "highest_NQR_line_MHz": 2.41}, "Ga": {"Vzz_1e21_V_per_m2": 0.56, "asymmetry": 0.0, "isotope": "69Ga", "quadrupole_coupling_size_MHz": 2.32, "highest_NQR_line_MHz": 1.16}, "Al": {"Vzz_1e21_V_per_m2": -1.85, "asymmetry": 0.79, "Vzz_axis": "at 34° to its shortest bond (to Pd)", "isotope": "27Al", "quadrupole_coupling_size_MHz": 6.58, "highest_NQR_line_MHz": 1.8}}}, "ground_state": {"method": "r²SCAN", "program": "our DFT code", "energy_above_hull_meV_per_atom": 0, "magnetic_order": "none"}, "notes_on_the_results": {"notes": ["By Löwdin's projections, Al's p orbital along the axis of Vzz holds 0.77 electrons, and the two across it 0.62 each on average. These counts move charge from anions to cations, so they compare only between sites with like neighbours, and to about 0.03 electron. In our tests an imbalance of under 0.2 electron followed the gradient poorly.", "At Pd and Ga, a coarser mesh of k-points may change the gradient by up to a quarter, or by 0.04 × 10²¹ V/m² where it is small.", "The remaining notes are on the crystal's structure and ground state.", "The crystal's relaxation began in space group Imma with 12 atoms in the primitive cell, and ended within 0.03 Å of the higher symmetry of space group I4_1/amd."]}, "run_times": {"this_property": ["Our DFT code, r²SCAN single point with electric field gradients (12 atoms, 972 k-points): 7 s on 16 vCPUs (AMD EPYC).", "Our DFT code, r²SCAN single point with electric field gradients (12 atoms, 432 k-points): 14 s on 4 vCPUs (AMD EPYC).", "Our DFT code, r²SCAN single point (12 atoms, 432 k-points): 14 s on 4 vCPUs (AMD EPYC).", "Together these used 3.7 vCPU-minutes."]}}